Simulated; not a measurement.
{"formula": "Ca3Ga2As4", "space_group": "Pnnm", "property": "band gap under pressure", "method": {"name": "r²SCAN, from cells of slightly less and more volume with the shape and atoms relaxed, at 0 K", "program": "dft", "known_error": "In our tests of r²SCAN on nine mostly stiff crystals without moments, the gap's dE/d ln V was on average 1.0 eV from the measured one and its dE/dP 7 meV per GPa, though a soft crystal's error per GPa can be many times that."}, "caution": "Some of these results are doubtful; see the notes after them.", "values": {"gap_slope_with_pressure_meV_per_GPa": -7.8, "gap_slope_with_log_volume_eV": 0.38, "least_direct_gap_slope_with_log_volume_eV": 0.38, "hydrostatic_bulk_modulus_GPa": 48.9}, "structure": {"cell": {"a": 6.591, "b": 15.734, "c": 4.156}, "sites": [["Ca", "2a", 0, 0, 0], ["Ca", "4g", 0.2853, 0.1966, 0], ["Ga", "4g", 0.1329, 0.4142, 0], ["As", "4g", 0.2432, 0.8343, 0], ["As", "4g", 0.2379, 0.5665, 0]], "relaxed_in": "r²SCAN", "starting_structure": "a calculated one from the Alexandria database"}, "ground_state": {"method": "r²SCAN", "program": "dft", "energy_above_hull_meV_per_atom": 0, "band_gap_eV": 0.59, "magnetic_order": "none"}, "notes_on_the_results": {"notes": ["With 2% less and more volume (steps of 0.02 in ln V), and the shape and atoms relaxed, the pressure changes by +1.04 and −0.92 GPa, which is a bulk modulus of 48.9 GPa. Each 1% of volume changes a by 0.59%, b by 0.21% and c by 0.20%.", "The r²SCAN gap changes by −7 meV when squeezed and by +8 meV when stretched, so dE/d ln V is 0.38 eV and dE/dP is −7.8 meV per GPa.", "The gap stays direct, so the least direct gap has nearly the same slope.", "A slope of under 1 eV in the volume is within the method's error, so even its sign is unsure.", "The remaining notes are on the crystal's structure and ground state.", "Learned potentials relaxed some other structures of this formula and put them higher, and DFT didn't calculate them, so one may still be lower.", "At its size, the gap in r²SCAN is typically 20 to 40% too narrow, by our tests, and can be under half the real one."]}, "run_times": {"this_property": ["r²SCAN relaxation in a fixed cell, 8 runs (18 atoms, 100 k-points): from 13 s (2 steps) to 34 s (4 steps) on 16 vCPUs, summing to 2.8 min.", "r²SCAN single point with band energies, 3 runs (18 atoms, 48 k-points, bands at 34 k-points): 9 to 13 s each on 16 vCPUs (AMD EPYC), summing to 34 s.", "Together these used 54 vCPU-minutes."]}}